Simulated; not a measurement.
{"formula": "SrCdIn2Cl6", "space_group": "P4mm", "property": "orbital make-up of the electronic states", "method": {"name": "r²SCAN+rVV10, with Löwdin's projections of the states", "program": "our DFT code", "known_error": "In our tests on 61 crystals, our DFT code and VASP agreed within 0.05 eV on a centre and 1 point on a share nine times in ten, but another choice of orbitals often changes a share by 10 to 60% of itself, and typically moves a centre by 0.1 eV, or by 0.3 for an early metal's d and 0.7 for a metal's p."}, "notes": ["Our DFT code projects the states on free atoms' orbitals, made orthogonal by Löwdin's method, and our own script averages over energy, so counts and shares are approximate.", "A shell's centre is the mean energy of the middle 80% of its filled states, over all its element's atoms, and its marks are the means around their 10% and 90% points. Its count includes its share of the bonds, so a formally empty shell has one too.", "In our tests against measurement (in arXiv:1505.05245 and arXiv:2007.11150), r²SCAN put the d states of Zn and Cd 1.6 to 3.2 eV too high.", "Energies are from the valence-band top, and states are counted down to −17 eV. A shell may have gaps between its marks, so its centre is a mean and needn't be a level. Weight in a distant band can pull a mark far out, and the centre too.", "The shares of the highest filled and the lowest empty state are means over any states that are degenerate with them. Those within 0.3 eV can differ, since a flatter band nearby can outweigh that state.", "The rest of the states lies in shells that aren't named, such as most elements' outer s, or in no orbital, as between the atoms. Most metals' empty p shells aren't projected on, so their neighbours' counts and shares take in part of that weight.", "The empty d shell of Sr is projected on for the shares, and not for the counts.", "The d shell of Sr is wide enough to take in part of the neighbours' states, so its weight in the filled states can be too high.", "These states are calculated without spin–orbit coupling, which would split In 5p.", "The remaining notes are on the crystal's structure and ground state.", "The gap of a halide in r²SCAN+rVV10 is typically 25 to 35% too narrow, by our tests."], "structure": {"cell": {"a": 7.423, "c": 5.677}, "sites": [["Sr", "1a", 0, 0, 0], ["Cd", "1b", 0.5, 0.5, 0.0046], ["In", "2c", 0.5, 0, 0.5767], ["Cl", "1a", 0, 0, 0.4866], ["Cl", "1b", 0.5, 0.5, 0.4382], ["Cl", "4d", 0.262, 0.262, 0.8918]], "relaxed_in": "r²SCAN+rVV10", "starting_structure": "a calculated one from the Alexandria database"}, "values": {"filled_shells": {"Cd 4d": {"electrons_per_atom": 10.0, "centre_eV": -7.08, "lower_mark_eV": -7.2, "upper_mark_eV": -6.5}, "In 5s": {"electrons_per_atom": 1.9, "centre_eV": -1.66, "lower_mark_eV": -3.7, "upper_mark_eV": -0.2}, "In 5p": {"electrons_per_atom": 0.7, "centre_eV": null, "lower_mark_eV": null, "upper_mark_eV": -0.6}, "Cl 3p": {"electrons_per_atom": 5.7, "centre_eV": -1.9, "lower_mark_eV": -3.5, "upper_mark_eV": -0.8}}, "shares_within_0.3_eV_of_the_valence_band_top_percent": {"In 5s": 49, "Cl 3p": 46, "In 5p": 3, "the rest": 1}, "shares_within_0.3_eV_of_the_conduction_band_bottom_percent": {"In 5p": 83, "Cl 3p": 4, "Sr 4d": 2, "the rest": 10}, "shares_of_the_highest_filled_state_percent": {"Cl 3p": 49, "In 5s": 48, "In 5p": 2, "the rest": 1}, "shares_of_the_lowest_empty_state_percent": {"In 5p": 85, "Sr 4d": 3, "Cl 3p": 2, "the rest": 10}}, "ground_state": {"method": "r²SCAN+rVV10", "program": "our DFT code", "energy_above_hull_meV_per_atom": 99, "magnetic_order": "none"}, "notes_on_the_results": {"notes": ["Part of In 5p lies far down, among the s bands, which pull its lower mark down to −14.5 eV, and can pull its centre too, which comes out at −3.96 eV, so neither is given as a value."]}, "run_times": {"this_property": ["Our DFT code, r²SCAN+rVV10 single point with density of states, 2 runs (10 atoms, 80 k-points, 640-point k-mesh for the density of states): 36 to 45 s each on 16 vCPUs (Intel Xeon).", "Of these, the runs added for the analysis of the shells (methods run: r²SCAN+rVV10) used 12 vCPU-minutes.", "Of these, the runs added for the analysis of the band edges (methods run: r²SCAN+rVV10) used 9.6 vCPU-minutes.", "A calculation may also rest on runs that weren't added for it."]}}